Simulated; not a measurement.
{"material": "P4/mbm Hf₃Ge₂(100) on Fm-3m ThN(100)", "family": "joints between two conductors", "design": {"substrate": "ThN", "film": "Hf3Ge2", "fit": 1}, "method": "One abrupt interface between two stoichiometric slabs in vacuum, at 0 K, with the film strained to the substrate. Indices are on the axes of each space group's standard setting. Each crystal was relaxed beforehand in r²SCAN+rVV10 in VASP. The learned potential PET-MAD ranked its faces and endings, and with D3 chose the arrangement, and but for magnetic metals and some other magnets set the film's thinning and inner displacements and each slab's far face, which DFT holds as they are. r²SCAN+rVV10 in our DFT code (PAW, 480 eV, dipole correction) relaxed up to 6 Å on each side of the interface, and the same atoms of each slab alone, for up to three pairs of endings. The values are those of the pair with the highest work of separation less the cost of its two cuts, which is the potential's less what the bare slabs gain in DFT.", "check_against_measurements": {"summary": "The works were compared with published values for 30 pairs. The 6 pairs of solid elements, whose values rest on estimated surface energies, were 0.27 J/m² off (root mean square), but the 24 of a metal on a carbide, nitride or boride, mostly measured as liquid drops and then raised by 28% (the median by which the solid metals' calculated surface energies exceed their liquids' measured surface tensions), were 1.3 J/m² too high on average, and their differences hardly beat predicting none (1.15 against 1.26 J/m²). The work functions of 41 faces, nearly all of elements, were 0.31 eV off, and 0.11 eV too low on average. Works between other compounds, and the distance, are unchecked. About a fifth of the library was added after this comparison: most of its magnets, ordered alloys and semimetals, every crystal of over 24 atoms, and those with Pr, Nd or a noble gas.", "properties": {"work of separation": {"bar": "missed, with an error in a change of 1.18 J/m², against a bar of 0.45 and 1.44 for predicting no change", "least_change_taken_as_resolved": "1.45 J/m²"}, "contact potential": {"bar": "missed, with an error in a change of 0.41 eV, against a bar of 0.30 and 0.82 for predicting no change", "least_change_taken_as_resolved": "0.45 eV"}}}, "warnings": ["Nothing tests how far the two crystals would react in time, or whether this interface could be grown. Other faces, endings or oxygen contents can give very different values."], "substrate": {"formula": "ThN", "space_group": "Fm-3m", "lattice_lengths_A": [5.16, 5.16, 5.16], "face": "(100)", "cells_in_the_ending": 1, "outer_planes_before_relaxing": "ThN, ThN at 2.6 Å", "on_the_relaxed_bare_face": "each element's outermost atom lies at a depth of 0.0 Å for Th and 0.0 Å for N", "bare_work_function_eV": 2.55}, "film": {"formula": "Hf3Ge2", "space_group": "P4/mbm", "lattice_lengths_A": [7.088, 7.088, 3.684], "face": "(100)", "cells_in_the_ending": 1, "outer_planes_before_relaxing": "Hf, HfGe at 1.1 Å, HfGe at 2.5 Å", "on_the_relaxed_bare_face": "each element's outermost atom lies at a depth of 0.0 Å for Hf and 0.7 Å for Ge", "note": "The lattice lengths are the unstrained crystal's, and the bare levels the strained film's.", "bare_work_function_eV": 3.47}, "fit": "1 cell of Hf₃Ge₂(100) on 2 of ThN(100), with [001] along [011], in 26.6 Å² and 40 atoms; the film is strained by +3.0% and −0.9% in the plane and −0.2% along its normal", "values": {"work_of_separation_J_per_m2": 2.95, "shortest_distance_across_A": 2.13, "contact_potential_eV": 0.92}, "standard_errors": {}, "definitions": {"work_of_separation_J_per_m2": "The energy to part the interface into two relaxed slabs, with the film still strained.", "shortest_distance_across_A": "The shortest distance between an atom of the substrate and one of the film.", "contact_potential_eV": "The film's work function less the substrate's, on the bare faces that join."}, "search": ["the learned potential PET-MAD, with D3's dispersion, relaxed 32 placings of 2 pairs of endings, and has a work of separation of 2.97 J/m² for this one", "ThN ends, before relaxing and in one cell of its face, in ThN, ThN at 2.6 Å", "Hf₃Ge₂ ends, before relaxing and in one cell of its face, in Hf, HfGe at 1.1 Å, HfGe at 2.5 Å"], "other_endings": ["in the same DFT with Hf₃Ge₂ ending in HfGe, HfGe at 1.6 Å, Hf at 2.6 Å, which ranks 0.81 J/m² behind: contact potential +1.63 eV and work of separation 2.15 J/m², with a bare work function of 4.18 eV for Hf₃Ge₂ and Hf–N nearest across (its joined cell's furthest atom, of N, moved 0.31 Å)"], "bonding": "shortest distance across 2.13 Å (Hf–N, the film's atom first); contacts within 1.17 times their covalent radii and 0.7 Å of both atoms' shortest: Hf–N 3.8 per nm² at 2.13 Å, Ge–Th 7.5 per nm² at 3.35–3.36 Å, Hf–Th 3.8 per nm² at 3.48 Å", "structure": {"cell_A": [[3.649, 0.0, 0.0], [0.0, 7.298, 0.0], [0.0, 0.0, 38.4]], "symbols": "Th N Th N Th N Th N Th N Th N Th N Th N Th N Th N Ge Hf Hf Ge Hf Ge Hf Hf Ge Hf Ge Hf Hf Ge Hf Ge Hf Hf Ge Hf", "substrate_atoms": 20, "positions_from_the_learned_potential_A": [[0.0, 7.29, 6.52], [1.83, 1.83, 6.59], [1.83, 1.82, 9.04], [0.0, 0.0, 8.9], [0.0, 0.0, 11.54], [1.82, 1.82, 11.54], [1.82, 1.85, 14.13], [0.01, 0.02, 14.07], [3.64, 7.2, 16.6], [1.82, 1.84, 16.65], [0.0, 3.65, 6.52], [1.83, 5.48, 6.59], [1.83, 5.47, 9.04], [0.0, 3.65, 8.9], [-0.0, 3.65, 11.54], [1.82, 5.47, 11.54], [1.82, 5.44, 14.02], [0.0, 3.63, 14.17], [0.0, 3.79, 16.84], [1.83, 5.47, 16.32], [1.83, 6.22, 31.88], [0.01, 4.3, 31.47], [0.01, 0.39, 30.5], [1.83, 2.63, 30.35], [1.83, 5.32, 29.25], [1.83, 0.72, 28.38], [0.01, 2.88, 28.15], [0.01, 6.54, 26.97], [1.83, 4.36, 26.7], [1.84, 1.68, 25.77], [1.83, 6.29, 24.83], [0.01, 4.12, 24.57], [0.01, 0.48, 23.45], [1.84, 2.65, 23.18], [1.83, 5.31, 22.22], [1.83, 0.71, 21.33], [0.01, 2.92, 21.07], [0.01, 6.5, 19.98], [1.84, 4.38, 19.51], [1.83, 1.68, 18.75]], "relaxed_positions_A": [[0.0, 7.29, 6.52], [1.83, 1.83, 6.59], [1.83, 1.82, 9.04], [0.0, 0.0, 8.9], [0.0, 0.0, 11.54], [1.82, 1.82, 11.54], [1.82, 1.84, 14.14], [0.0, 0.01, 14.18], [3.65, 7.22, 16.66], [1.83, 1.82, 16.73], [0.0, 3.65, 6.52], [1.83, 5.48, 6.59], [1.83, 5.47, 9.04], [0.0, 3.65, 8.9], [0.0, 3.65, 11.54], [1.82, 5.47, 11.54], [1.82, 5.45, 14.03], [0.0, 3.64, 14.24], [0.0, 3.75, 16.83], [1.82, 5.47, 16.36], [1.83, 6.21, 31.99], [0.0, 4.3, 31.58], [0.0, 0.39, 30.61], [1.83, 2.63, 30.46], [1.83, 5.32, 29.36], [1.83, 0.71, 28.49], [0.01, 2.88, 28.26], [0.01, 6.53, 27.07], [1.83, 4.35, 26.81], [1.83, 1.67, 25.87], [1.83, 6.29, 24.94], [0.01, 4.12, 24.67], [0.01, 0.46, 23.54], [1.83, 2.65, 23.27], [1.83, 5.33, 22.3], [1.83, 0.73, 21.43], [0.01, 2.93, 21.14], [0.01, 6.53, 20.07], [1.83, 4.41, 19.57], [1.83, 1.71, 18.86]], "largest_force_eV_per_A": 0.077}, "run_times": ["structure search with the learned potential PET-MAD and D3 (40 atoms): 75 s on 16 vCPUs (Intel Xeon).", "r²SCAN+rVV10 relaxation of a slab in our DFT code, 3 runs (20 to 40 atoms): 139 to 479 s each on 16 vCPUs (AMD EPYC, Intel Xeon).", "r²SCAN+rVV10 single point of a slab in our DFT code, 3 runs (20 to 40 atoms): 64 to 629 s each on 16 vCPUs (AMD EPYC).", "r²SCAN+rVV10 relaxation of a slab in our DFT code, 2 runs (20 atoms): 39 to 40 s each on 16 vCPUs (AMD EPYC).", "r²SCAN+rVV10 single point of a slab in our DFT code, 2 runs (20 atoms): 37 to 65 s each on 16 vCPUs (AMD EPYC)."]}